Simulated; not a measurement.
{"formula": "PdGaAl4", "space_group": "I4_1/amd", "property": "Bader charges", "method": {"name": "r²SCAN, with Bader's analysis of the density", "program": "our DFT code", "known_error": "In our tests on over 100 crystals, our DFT code's and VASP's mean charges of an element differed by 0.01 e in the median, and by about 0.3 e at most, in perchlorates, where our DFT code's match a calculation with all the electrons."}, "notes": ["A Bader charge is not an oxidation state: in a salt it's usually smaller, and in an alloy it also counts how the atoms share the space.", "Our own script averages the atoms' charges, and gives any maximum of the density on a bond between two like atoms of a non-metal or metalloid to those atoms.", "Electrons between the atoms, as in an electride, count as an atom's unless the density has a maximum there."], "values": {"mean_charges_e": {"Pd": -3.82, "Ga": -2.56, "Al": 1.59}, "mean_basin_volumes_Å3": {"Pd": 36.0, "Ga": 30.9, "Al": 9.6}}, "structure": {"origin_choice": 2, "cell": {"a": 5.943, "c": 11.927}, "sites": [["Pd", "4a", 0, 0.75, 0.125], ["Ga", "4b", 0, 0.25, 0.375], ["Al", "16f", 0.2386, 0, 0]], "relaxed_in": "r²SCAN", "starting_structure": "a calculated one from the Alexandria database"}, "ground_state": {"method": "r²SCAN", "program": "our DFT code", "energy_above_hull_meV_per_atom": 0, "magnetic_order": "none"}, "notes_on_the_results": {"notes": ["The remaining notes are on the crystal's structure and ground state.", "The crystal's relaxation began in space group Imma with 12 atoms in the primitive cell, and ended within 0.03 Å of the higher symmetry of space group I4_1/amd."]}, "run_times": {"this_property": ["Our DFT code, r²SCAN single point with Bader charges (12 atoms, 432 k-points): 26 s on 4 vCPUs (AMD EPYC)."]}}